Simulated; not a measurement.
{"formula": "P", "space_group": "Amm2", "property": "effective masses", "method": {"name": "r²SCAN+rVV10 without spin–orbit coupling or phonons, as the bare bands' conductivity masses, averaged over each edge's carriers at 300 K", "program": "The DFT code and BoltzTraP2 26.3.1", "known_error": "In our tests against HSE06 with spin–orbit coupling, r²SCAN's mean masses were 8% off for the electrons of 12 semiconductors and 13% off for the holes of nine, which were mostly too light."}, "notes": ["A carrier's mass is the harmonic mean over directions.", "The distance to the next band is the least at one k-point, among the states within 0.1 eV of the edge.", "Coordinates of k are in the reciprocal axes of the conventional cell."], "caution": "The crystal's structure or ground state is in some doubt; see the notes after the results.", "structure": {"cell": {"a": 3.251, "b": 9.983, "c": 7.926}, "sites": [["P", "2a", 0, 0, 0], ["P", "2b", 0.5, 0, 0.1762], ["P", "4d", 0, 0.1173, 0.5223], ["P", "4e", 0.5, 0.1759, 0.3511]], "relaxed_in": "r²SCAN+rVV10", "starting_structure": "a calculated one from the Alexandria database"}, "values": {"electron_mass_mₑ": 0.54, "electron_masses_by_direction_mₑ": {"along a": 0.38, "along c": 0.62, "along b": 0.76}, "electron_density_of_states_mass_mₑ": 0.68, "effective_density_of_conduction_states_at_300_K_per_cm3": 1.4e+19, "conduction_bottom_at": "zone-boundary point k = (0.5, 1, 0)", "distance_to_the_next_conduction_band_eV": 0.39, "hole_mass_mₑ": 0.78, "hole_masses_by_direction_mₑ": {"along b": 0.43, "along c": 0.87, "along a": 2.5}, "hole_density_of_states_mass_mₑ": 1.5, "effective_density_of_valence_states_at_300_K_per_cm3": 4.6e+19, "valence_top_at": "near k = (0, 0, 0.18)", "distance_to_the_next_valence_band_eV": 0.62}, "measured": ["Measured on P (black phosphorus, Cmce): electron mass 0.362 m_e (single crystal, cyclotron mass, field perpendicular to ab plane, 1.3-3.2 meV, cyclotron resonance).", "Measured on P (black phosphorus, Cmce): electron mass 0.33 m_e (single crystal, cyclotron mass, field perpendicular to ac plane, 10.4 meV, cyclotron resonance).", "Measured on P (orthorhombic black phosphorus, Cmce): electron mass 0.047 m_e (single crystal, along c, time-resolved ARPES).", "Measured on P (black phosphorus, Cmce): electron mass 0.103 m_e (single crystal, cyclotron mass, field perpendicular to bc plane, 1.3-3.2 meV, cyclotron resonance).", "Measured on P (black phosphorus, Cmce): electron mass 0.291 m_e (single crystal, cyclotron mass, field perpendicular to ac plane, 1.3-3.2 meV, cyclotron resonance).", "Measured on P (black phosphorus, Cmce): electron mass 0.38 m_e (single crystal, cyclotron mass, field perpendicular to ab plane, 10.4 meV, cyclotron resonance).", "Measured on P (black phosphorus, Cmce): hole mass 0.146 m_e (single crystal, cyclotron mass, field perpendicular to bc plane, 1.3-3.2 meV, cyclotron resonance).", "Measured on P (black phosphorus, Cmce): hole mass 0.222 m_e (single crystal, cyclotron mass, field perpendicular to ac plane, 1.3-3.2 meV, cyclotron resonance).", "Measured on P (orthorhombic black phosphorus, Cmce): hole mass -0.076 m_e (along c, far-infrared cyclotron resonance).", "Measured on P (black, Cmce): hole mass 0.26 m_e.", "Measured on P (black phosphorus, Cmce): hole mass 0.436 m_e (single crystal, cyclotron mass, field perpendicular to ab plane, 10.4 meV, cyclotron resonance).", "Measured on P (black phosphorus, Cmce): hole mass 0.076 m_e (single crystal, along c, far-infrared cyclotron resonance).", "Measured on P (black phosphorus, Cmce): hole mass 0.166 m_e (single crystal, cyclotron mass, field perpendicular to bc plane, 10.4 meV, cyclotron resonance).", "Measured on P (black phosphorus, Cmce): hole mass 0.427 m_e (single crystal, cyclotron mass, field perpendicular to ab plane, 1.3-3.2 meV, cyclotron resonance)."], "ground_state": {"method": "r²SCAN+rVV10", "program": "dft", "energy_above_hull_meV_per_atom": 61, "magnetic_order": "none"}, "notes_on_the_results": {"notes": ["The remaining notes are on the crystal's structure and ground state.", "The crystal's relaxation moved far from the starting structure.", "The crystal lies 61 meV per atom above another structure of this formula, in space group P2/c, whose strongest bonds, judged by their lengths, form layers.", "At its size, the gap in r²SCAN+rVV10 is typically 20 to 40% too narrow, by our tests, and can be under half the real one."]}, "run_times": {"this_property": ["r²SCAN+rVV10 single point with band energies, 3 runs (6 atoms, 72 k-points): from 5 s (bands at 1 k-point) to 9 s (bands at 121 k-points) on 4 vCPUs (AMD EPYC), summing to 21 s.", "r²SCAN+rVV10 single point with band energies, 4 runs (6 atoms, 72 k-points): from 6 s to 8 s (both of those: bands at 320 k-points) on 16 vCPUs (AMD EPYC), summing to 29 s.", "BoltzTraP2, band interpolation and Boltzmann transport (6 atoms, 3 bands, 688 irreducible k-points): 29 s on 4 vCPUs (AMD EPYC).", "Together these used 11 vCPU-minutes."]}}